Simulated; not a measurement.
{"material": "amorphous SiO₂/largely crystalline HfO₂ with an oxide layer of 75% Y and 25% Rb", "family": "dipole layers between amorphous silica and largely crystalline hafnia", "design": {"dopant": "Y", "codopant": "Rb", "share": 25}, "added_cations_1e14_per_cm2": {"Rb": 1.81, "Y": 5.44}, "method": "Learned potentials made this structure. NEP89 quenched the two films, and PET-MAD relaxed them, and then, with every mass set to 25 u, melted the middle of the stack at 5000 K, held it at 3200 K for 4.5 ps, cooled it to 1400 K in 9 ps and then to 100 K, and relaxed it. r²SCAN at 500 eV (PAW, Γ point, dipole correction) then relaxed it for up to 12 steps, towards 0.12 eV/Å. Atoms tagged 0 stayed where the potentials put them, and those tagged 2 moved as one body. The undoped stacks' and crystalline oxides' values were calculated beforehand in the DFT code, with the same PAW files. A threshold shift is the vacuum step of a blank, which is the same stack with a layer of HfO₂, less this stack's.", "check_against_measurements": "This method missed its check: for six elements, differences between mean shifts were 0.32 V off, where 0.25 was allowed and predicting no change gives 0.44. That supports a large change's direction, and not its size. The other quantities are unchecked. No measured shift was compared for Rb. Measured with Y alone, in other stacks: −0.14 V for 0.1 nm of its oxide, and −0.22 V for 0.7 nm (Zheng et al., IEEE Transactions on Electron Devices, 2022).", "limits": "There is no silicon channel, gate metal or fixed charge, and the layer was put at the interface by hand. The potentials have no explicit long-range electrostatics. PET-MAD's energies favour large dipoles more than r²SCAN's do, so it probably exaggerates differences between layers. The slab's free faces can set its gap. The melt's height is fixed by an assumed volume for each oxide, which the added thickness mostly repeats.", "note": "This is one small glass. Its step scatters from glass to glass by 0.6 to 1.2 V, depending on the layer, so only the mean of many is a prediction. A state's shares are as the DFT code divides it among the atoms, and another division would give other shares.", "zero_of_the_shifts": "The blank only adds HfO₂ to HfO₂, which should shift nothing, yet its vacuum step lies 0.26 ± 0.05 V from that of the stack with no layer, for an unknown cause. So the zero of these shifts is unsure by about that much, and those from the blank were mostly more negative than the measured ones.", "threshold_shift_of_all_cells_V": {"mean": -1.014, "standard_error": 0.09, "cells": 125, "mean_from_the_stack_with_no_layer": -0.749}, "r2SCAN": {"vacuum_step_hafnia_less_silica_eV": -0.031, "slab_gap_eV": 3.834, "highest_filled_state_shares": {"Si": 0.0, "O": 0.95, "Hf": 0.03, "Y": 0.02, "Rb": 0.0}, "lowest_empty_state_shares": {"Si": 0.22, "O": 0.64, "Hf": 0.01, "Y": 0.1, "Rb": 0.03}, "threshold_shift_V": -1.752, "largest_force_left_eV_per_angstrom": 0.091, "dopants": {"Rb": {"effective_coordination_number": 7.34, "oxygen_bond_angstrom": 2.965, "share_of_its_oxygens_on_Si": 0.93, "share_of_its_oxygens_on_Hf": 0.27}, "Y": {"effective_coordination_number": 4.7, "oxygen_bond_angstrom": 2.231, "share_of_its_oxygens_on_Si": 0.48, "share_of_its_oxygens_on_Hf": 0.72}}, "Si_O_Si_bridges": 39, "oxygens_on_one_Si": 19, "O_O_bonds": 0}, "structure_from_the_learned_potentials": {"cell_angstrom": [10.5, 10.5, 29.0], "elements": "Si Si Si O O Si O Si O O O O O Si O Si O Si O O O Si O O Si O O O O O Si Si Si O Si Si O Si O O O O Si O Si O O O O O Si Si O O O Si Si O O O Si O O Si O O O O O O O O O O Hf O Hf Hf Hf O O Hf O O O O O O Hf Hf O Hf Hf O O Hf Hf O O Hf Hf Hf O O O Hf O Hf O Hf Hf O O O O O Hf O O Hf O O O O O O O O O O Hf O O O O O Hf O O Hf O O O Hf O Y O O Rb O O Rb Y O Y O O Y O Y O Y", "tags": "011111111000010101011101111100100011001111100111110000000001000010010111211122221121122112212122121221212111221211121122111121211211222121222221111111111111111111", "positions_angstrom": [[6.223, 4.49, 6.392], [6.3, 4.646, 9.438], [8.274, 2.577, 10.557], [1.269, 5.425, 12.134], [8.636, 5.588, 14.272], [1.089, 5.971, 10.643], [0.866, 4.835, 9.486], [7.094, 5.93, 13.905], [0.061, 7.289, 10.51], [4.187, 0.811, 5.741], [7.568, 8.087, 5.843], [6.368, 3.982, 7.92], [7.666, 4.291, 5.644], [1.652, 4.136, 18.223], [9.73, 7.758, 7.324], [4.159, 1.624, 11.782], [4.166, 2.169, 7.935], [6.141, 0.467, 13.566], [9.373, 4.705, 7.578], [5.383, 0.75, 14.957], [3.112, 0.608, 12.55], [1.799, 10.152, 12.588], [4.89, 8.663, 6.196], [0.473, 0.562, 12.437], [5.686, 7.938, 12.656], [5.311, 7.393, 11.112], [7.168, 7.316, 12.966], [7.718, 0.701, 13.915], [3.679, 10.112, 8.035], [10.27, 10.38, 7.052], [7.291, 10.303, 9.32], [9.988, 9.17, 8.065], [6.169, 7.696, 6.652], [6.127, 0.39, 8.217], [6.433, 7.561, 9.874], [1.35, 8.338, 15.202], [9.416, 6.224, 5.294], [9.2, 7.764, 5.789], [9.51, 3.026, 9.59], [10.452, 7.548, 14.852], [1.808, 9.247, 13.898], [7.123, 6.073, 9.775], [1.35, 8.252, 10.085], [8.571, 9.499, 8.742], [10.389, 3.931, 8.591], [6.788, 9.12, 10.337], [7.854, 1.053, 10.153], [7.009, 3.522, 10.351], [4.816, 4.885, 9.941], [5.748, 9.496, 12.989], [9.216, 4.729, 5.948], [3.746, 9.859, 6.415], [6.428, 7.874, 8.275], [5.076, 3.48, 5.786], [2.205, 9.547, 5.874], [0.645, 10.102, 5.718], [0.906, 2.618, 6.049], [0.977, 9.071, 8.686], [0.717, 1.18, 5.246], [2.36, 6.936, 10.101], [3.995, 2.358, 6.315], [5.842, 6.102, 6.353], [2.51, 2.918, 5.923], [4.596, 0.791, 8.698], [4.288, 0.995, 10.252], [0.59, 2.769, 7.669], [10.373, 3.712, 5.372], [1.85, 9.319, 11.17], [10.183, 8.895, 5.023], [4.534, 7.173, 13.515], [5.632, 1.503, 12.426], [6.566, 6.622, 15.337], [9.755, 4.524, 22.155], [8.837, 2.646, 12.03], [9.658, 6.63, 19.508], [0.981, 6.278, 20.343], [1.006, 0.388, 22.448], [6.255, 8.297, 23.545], [2.751, 3.05, 23.547], [6.255, 9.771, 22.155], [2.93, 3.076, 17.9], [4.384, 9.615, 18.534], [6.254, 1.798, 21.962], [4.569, 3.07, 19.901], [1.173, 0.638, 20.23], [4.503, 1.754, 23.92], [1.004, 1.759, 23.92], [4.449, 5.701, 20.29], [6.19, 6.868, 19.88], [9.754, 3.052, 23.547], [2.756, 9.774, 22.161], [8.308, 9.858, 18.756], [6.251, 3.049, 23.546], [7.393, 8.317, 19.351], [1.005, 7.007, 23.92], [9.758, 8.301, 23.549], [10.228, 2.327, 16.35], [2.755, 1.801, 21.961], [2.417, 8.609, 18.922], [4.504, 0.387, 22.446], [4.502, 5.635, 22.44], [6.215, 1.893, 19.74], [6.258, 7.047, 21.958], [10.04, 8.797, 19.033], [8.0, 1.754, 23.918], [4.439, 6.917, 15.648], [8.898, 6.645, 17.581], [2.881, 1.86, 19.752], [8.005, 7.004, 23.914], [1.004, 5.64, 22.444], [1.071, 10.003, 18.378], [1.0, 4.201, 23.973], [7.98, 5.881, 20.331], [10.178, 0.752, 15.237], [1.362, 3.347, 19.66], [4.503, 4.195, 23.968], [9.593, 1.522, 13.492], [8.385, 2.876, 16.404], [9.76, 1.803, 21.963], [2.755, 8.299, 23.547], [0.86, 3.996, 16.795], [4.281, 5.092, 16.282], [4.468, 0.512, 20.289], [7.74, 3.151, 19.542], [8.003, 4.196, 23.969], [8.024, 0.653, 20.283], [9.757, 9.773, 22.16], [2.914, 0.514, 18.149], [10.116, 1.138, 18.076], [6.254, 4.521, 22.155], [2.826, 6.928, 19.875], [2.548, 5.503, 18.4], [4.506, 7.002, 23.913], [2.753, 7.05, 21.96], [9.765, 7.053, 21.961], [10.464, 3.162, 14.361], [8.003, 5.636, 22.442], [4.649, 8.199, 19.892], [2.751, 4.523, 22.158], [8.004, 0.385, 22.447], [4.507, 9.444, 23.972], [8.003, 9.445, 23.972], [1.007, 9.449, 23.977], [4.578, 4.35, 18.159], [6.2, 0.312, 18.333], [7.905, 4.543, 17.841], [2.424, 7.122, 15.321], [6.094, 4.894, 13.215], [1.435, 1.455, 9.907], [6.098, 5.725, 18.242], [4.661, 8.407, 16.955], [3.171, 2.297, 15.201], [6.903, 1.193, 16.365], [8.076, 9.766, 16.761], [9.797, 2.541, 19.919], [1.171, 9.262, 16.506], [9.902, 4.673, 18.891], [8.487, 7.788, 15.872], [3.586, 3.098, 11.91], [4.333, 5.158, 11.966], [5.925, 2.929, 17.652], [0.234, 5.35, 14.158]]}, "structure_after_r2SCAN": {"cell_angstrom": [10.5, 10.5, 29.0], "elements": "Si Si Si O O Si O Si O O O O O Si O Si O Si O O O Si O O Si O O O O O Si Si Si O Si Si O Si O O O O Si O Si O O O O O Si Si O O O Si Si O O O Si O O Si O O O O O O O O O O Hf O Hf Hf Hf O O Hf O O O O O O Hf Hf O Hf Hf O O Hf Hf O O Hf Hf Hf O O O Hf O Hf O Hf Hf O O O O O Hf O O Hf O O O O O O O O O O Hf O O O O O Hf O O Hf O O O Hf O Y O O Rb O O Rb Y O Y O O Y O Y O Y", "tags": "011111111000010101011101111100100011001111100111110000000001000010010111211122221121122112212122121221212111221211121122111121211211222121222221111111111111111111", "positions_angstrom": [[6.223, 4.49, 6.392], [6.294, 4.6, 9.455], [8.313, 2.546, 10.577], [1.632, 5.281, 11.943], [8.707, 5.26, 13.907], [1.306, 5.919, 10.506], [0.948, 4.802, 9.391], [7.152, 5.64, 13.668], [0.247, 7.21, 10.551], [4.187, 0.811, 5.741], [7.568, 8.087, 5.843], [6.368, 3.982, 7.92], [7.666, 4.291, 5.644], [1.668, 3.64, 18.298], [9.73, 7.758, 7.324], [4.161, 1.428, 11.834], [4.166, 2.169, 7.935], [6.186, 0.205, 13.537], [9.373, 4.705, 7.578], [5.501, 0.473, 14.963], [3.136, 0.408, 12.616], [1.873, 9.883, 12.536], [4.89, 8.663, 6.196], [0.503, 0.219, 12.294], [5.681, 7.703, 12.588], [5.228, 7.356, 11.02], [7.163, 7.026, 12.731], [7.779, 0.418, 13.787], [3.679, 10.112, 8.035], [10.27, 10.38, 7.052], [7.284, 10.289, 9.325], [9.988, 9.17, 8.065], [6.169, 7.696, 6.652], [6.127, 0.39, 8.217], [6.398, 7.542, 9.861], [1.518, 7.882, 15.062], [9.416, 6.224, 5.294], [9.2, 7.764, 5.789], [9.539, 3.044, 9.615], [10.671, 6.99, 14.72], [1.856, 8.837, 13.742], [7.074, 6.048, 9.754], [1.473, 8.194, 9.993], [8.571, 9.499, 8.742], [10.389, 3.931, 8.591], [6.785, 9.095, 10.331], [7.869, 1.039, 10.14], [7.066, 3.509, 10.361], [4.794, 4.746, 9.946], [5.767, 9.235, 13.001], [9.216, 4.729, 5.948], [3.746, 9.859, 6.415], [6.428, 7.874, 8.275], [5.076, 3.48, 5.786], [2.205, 9.547, 5.874], [0.645, 10.102, 5.718], [0.906, 2.618, 6.049], [0.977, 9.071, 8.686], [0.717, 1.18, 5.246], [2.473, 6.894, 9.814], [3.995, 2.358, 6.315], [5.842, 6.102, 6.353], [2.51, 2.918, 5.923], [4.596, 0.791, 8.698], [4.262, 0.934, 10.253], [0.59, 2.769, 7.669], [10.373, 3.712, 5.372], [2.101, 9.185, 11.067], [10.183, 8.895, 5.023], [4.603, 6.859, 13.448], [5.649, 1.254, 12.419], [6.742, 6.287, 15.15], [10.035, 3.902, 22.059], [8.943, 2.534, 12.029], [9.954, 6.155, 19.418], [1.239, 5.795, 20.28], [1.286, -0.233, 22.352], [6.535, 7.676, 23.449], [3.031, 2.429, 23.451], [6.535, 9.15, 22.06], [3.158, 2.595, 17.995], [4.633, 9.092, 18.491], [6.534, 1.177, 21.866], [4.856, 2.497, 19.915], [1.402, 0.043, 20.127], [4.783, 1.132, 23.824], [1.284, 1.138, 23.824], [4.713, 5.111, 20.147], [6.486, 6.314, 19.785], [10.034, 2.431, 23.452], [3.036, 9.152, 22.066], [8.563, 9.308, 18.621], [6.531, 2.428, 23.451], [7.73, 7.735, 19.287], [1.285, 6.386, 23.825], [10.038, 7.68, 23.453], [10.442, 1.754, 16.258], [3.035, 1.18, 21.866], [2.693, 8.053, 18.794], [4.784, -0.234, 22.351], [4.782, 5.014, 22.345], [6.497, 1.348, 19.678], [6.538, 6.426, 21.862], [10.311, 8.224, 18.926], [8.28, 1.133, 23.823], [4.646, 6.479, 15.61], [9.15, 6.051, 17.484], [3.149, 1.329, 19.682], [8.285, 6.383, 23.818], [1.284, 5.019, 22.349], [1.344, 9.446, 18.282], [1.28, 3.58, 23.878], [8.305, 5.262, 20.175], [10.304, 0.292, 15.007], [1.597, 2.74, 19.742], [4.783, 3.574, 23.872], [9.651, 1.188, 13.378], [8.618, 2.366, 16.389], [10.04, 1.182, 21.868], [3.035, 7.678, 23.451], [1.188, 3.222, 16.757], [4.501, 4.682, 16.319], [4.747, -0.07, 20.199], [8.087, 2.563, 19.522], [8.283, 3.575, 23.874], [8.314, 0.052, 20.185], [10.037, 9.152, 22.065], [3.162, -0.025, 18.068], [10.316, 0.505, 17.944], [6.534, 3.899, 22.059], [3.086, 6.382, 19.781], [2.699, 4.961, 18.375], [4.786, 6.381, 23.818], [3.033, 6.429, 21.864], [10.045, 6.432, 21.865], [10.577, 2.778, 14.278], [8.283, 5.014, 22.347], [4.93, 7.615, 19.786], [3.031, 3.902, 22.063], [8.284, -0.236, 22.352], [4.787, 8.822, 23.876], [8.283, 8.824, 23.877], [1.287, 8.828, 23.881], [4.758, 3.855, 18.217], [6.486, -0.234, 18.27], [8.167, 3.978, 17.878], [2.674, 6.775, 15.251], [6.096, 4.597, 13.085], [1.434, 1.416, 9.933], [6.386, 5.177, 18.164], [4.965, 7.924, 16.897], [3.455, 2.252, 15.192], [7.087, 0.73, 16.332], [8.274, 9.217, 16.633], [10.103, 1.817, 19.846], [1.279, 8.79, 16.369], [10.471, 4.166, 18.696], [8.714, 7.242, 15.807], [3.581, 2.894, 12.013], [4.265, 4.957, 11.968], [6.175, 2.419, 17.682], [0.253, 4.905, 13.794]]}, "run_times": ["melt and quench of 2 cells with the learned potential PET-MAD, 64 runs (162 atoms): 2,376 to 4,956 s each on 4 vCPUs (AMD EPYC, Intel Xeon).", "r²SCAN relaxation, 126 runs (162 atoms): 130 to 880 s each on 16 vCPUs (AMD EPYC, Intel Xeon).", "HSE06 single point, 4 runs (162 atoms): 788 to 1,684 s each on 16 vCPUs (Intel Xeon)."]}